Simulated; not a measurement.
{"capacitor": "A film of polar (Pca2₁) Hf₀.₅Zr₀.₅O₂ (001), 6 cation planes thick, at the polar bulk's lattice, between RuAl(110) electrodes", "model": "It's a periodic stack at 0 K, which starts as one domain with abrupt, coherent interfaces, though the search may move their outermost anions. One slab of the electrode joins the film's top to the next image's bottom, which shorts the capacitor. The cell's area is 79.2 Å², each plane has 6 of the film's cations, and the electrodes are strained onto it. The alloy is one ordered arrangement, with the same composition in every layer, so its gap can differ from a random alloy's. Unless a change is named, the film starts stoichiometric, with each face ending in half of a plane of O, one for each outermost cation. Polarisation is counted from the cubic fluorite's, with every O kept between its two planes of cations.", "method": "Plane-wave PAW DFT in VASP 6.6.1 at 520 eV, with 2 irreducible k-points, Gaussian smearing of 0.15 eV and no spin. For each face the learned potential PET-MAD proposed structures, from a basin-hopping search of the registry and the outermost atoms' places, at one orientation of the electrode. Where it found several low ones, they were ranked by three DFT steps each, in a film of 6 cation planes whose middle was held as in the bulk. The whole stack's atoms and its third cell vector were then relaxed in r²SCAN+rVV10, with PET-MAD proposing the steps. Every other method is a single point on that structure. A barrier is the distance from the Fermi level to the film's band edge, extrapolated to its outermost cations along the straight line of the electrostatic potential at its middle's atoms, whose slope is the field. In a polar (001) fluorite that line is fitted with a tail from each face, which falls to 31% a plane, so its field is the one that the middle would have without the faces' distortions. r²SCAN+rVV10's edges are those of a crystal that repeats the film's middle, on a Γ-centred mesh and without spin–orbit coupling. Each other method's edges are those, moved by its difference from r²SCAN+rVV10 in the bulk. r²SCAN+rVV10, PBEsol, LDA and RPBE, whose gaps are too small, are each self-consistent in the whole stack. The values with HSE06's edges keep r²SCAN+rVV10's potential and Fermi level in the stack. The polarisation is the Berry phase of the crystal that repeats the middle, and the displacement field adds the electrons' response to the film's field, by PBEsol's optical permittivity. A layer's offset is null where it lacks a fifth or more of the bulk's anions. A contact is a pair within 1.2 times the sum of its covalent radii, and isn't a bond where anions lie between two metals.", "known_errors": "These ideal interfaces miss our marks against measured ones, which are rough, oxidised and full of defects. Our 52 barriers with HSE06's edges are a mean of 0.6 eV (28%) off, counting three that we couldn't calculate as wholly wrong, and their changes between electrodes 0.47 eV (94%), with 71% of signs right. In GaN the Fermi level always came out too near the valence band, by up to 1.2 eV. In our own tests, HSE06 in the whole stack differed from its edges alone by a mean of 0.15 eV, and by up to 0.7 (25%). An electrode twice as thick moved two stacks' barriers by up to 0.07 eV (3%), and Quantum ESPRESSO matched VASP's PBEsol barriers to a mean of 0.01 eV (under 1%). The barriers' changes on switching also miss our mark. Eight are a mean of 0.7 eV (130%) from measured ones, which is worse than guessing no change. SrRuO₃'s screening length on BaTiO₃ is 2.1 and 3.4 times two measured ones. An electrode twice as thick moved two stacks' changes by 0.05 eV (14 and 10%). Faces of nearly the same energy can have very different barriers, and the search can miss a lower one. Between HfO₂, Hf₀.₅Zr₀.₅O₂ and ZrO₂ on one electrode, beyond the usual shift between those films, 30% of the barriers differed by over 0.25 eV (14% of their mean), and the worst by 2.5 eV, which can reverse the change on switching. So such a difference may come from the face that was found, and not from the film or electrode.", "numerical_checks": "The relaxation took 5 DFT points, and left a largest force of 0.029 eV/Å. A single point with spin ended with moments of up to 0.40 µB, on Ru, and an energy 0.017 eV a cell lower.", "doubts": ["Some of these results are doubtful; see the notes after them."], "the_film's_bulk": {"lattice": "stress-free", "atoms_in_its_cell": 12, "that_cell's_r²SCAN+rVV10_edges_A": [5.245, 5.035, 5.057], "angles_deg": [90.0, 90.0, 90.0], "gaps_eV": {"r²SCAN+rVV10": 4.59, "PBEsol": 4.03, "LDA": 3.97, "RPBE": 4.14, "TASK": 5.33, "HSE06": 5.75}, "the_polar_phase's_r²SCAN+rVV10_polarisation_across_the_film_uC_per_cm2": 54.7, "its_PBEsol_optical_permittivity": 5.22}, "the_electrodes": {"crystal": "CsCl-type RuAl", "face": "RuAl(110)", "r²SCAN+rVV10_bulk_a_b_c_A": [2.981, 2.981, 2.981], "principal_strains_to_fit_the_film_percent": [3.4, 1.6], "atomic_planes": 5, "atoms_in_its_first_plane": {"Al": 6, "Ru": 6}}, "polarised_upwards": {"outcome": "It stays polar, with 100% of the bulk's polarisation across its middle.", "between_the_outermost_cation_planes_A": 12.5, "r²SCAN+rVV10_in_the_middle": {"upward_polarisation_of_its_structure_at_no_field_uC_per_cm2": 54.5, "strain_across_the_film_percent": -0.2}, "r²SCAN+rVV10_cation_planes_from_the_bottom": {"height_A": [0.0, 2.5, 5.04, 7.56, 10.09, 12.5], "cations'_offset_above_their_layer's_anions_A": [null, 0.28, 0.29, 0.29, 0.3, null], "that_offset_in_the_bulk_A": [0.29, 0.29, 0.29, 0.29, 0.29, 0.29], "states_at_the_Fermi_level_per_eV_and_cation": [0.062, 0.0031, 0.00025, 0.00043, 0.0046, 0.092], "cations'_mean_Bader_charge_e": [2.49, 2.67, 2.67, 2.67, 2.66, 2.34]}, "r²SCAN+rVV10_interfaces": {"bottom": {"outermost_cations_to_the_electrode's_first_plane_A": 2.72, "that_plane's_buckling_A": 0.29, "outermost_non-metals'_heights_beyond_those_cations_A": {"O": [1.18, 1.19, 1.19, 1.39, 1.4, 1.58]}, "contacts_from_the_film_to_the_electrode": [{"pair": "O–Al", "per_nm2": 7.6, "shortest_and_mean_A": [1.83, 1.86]}, {"pair": "O–Ru", "per_nm2": 11.4, "shortest_and_mean_A": [2.14, 2.22]}, {"pair": "Zr–Ru", "per_nm2": 6.3, "shortest_and_mean_A": [2.72, 3.26]}, {"pair": "Hf–Ru", "per_nm2": 6.3, "shortest_and_mean_A": [2.76, 3.32]}, {"pair": "Zr–Al", "per_nm2": 2.5, "shortest_and_mean_A": [2.96, 2.98]}, {"pair": "Hf–Al", "per_nm2": 5.0, "shortest_and_mean_A": [3.08, 3.23]}], "Bader_charge_of_the_electrode's_nearer_half_e_per_nm2": 3.93, "outermost_non-metals'_mean_Bader_charges_e": {"O": -1.39}, "search": "PET-MAD relaxed 192 structures, and DFT tried 4. In J/m² over the chosen one they had 0.02, 0.00, 0.06, 0.20 in r²SCAN+rVV10, roughly, and -0.03, 0.00, 0.01, 0.13 on PET-MAD."}, "top": {"outermost_cations_to_the_electrode's_first_plane_A": 2.42, "that_plane's_buckling_A": 0.53, "outermost_non-metals'_heights_beyond_those_cations_A": {"O": [0.09, 0.16, 0.7, 0.72, 0.74, 0.91]}, "contacts_from_the_film_to_the_electrode": [{"pair": "O–Al", "per_nm2": 5.0, "shortest_and_mean_A": [1.83, 1.91]}, {"pair": "O–Ru", "per_nm2": 7.6, "shortest_and_mean_A": [2.16, 2.33]}, {"pair": "Zr–Ru", "per_nm2": 7.6, "shortest_and_mean_A": [2.48, 3.02]}, {"pair": "Hf–Ru", "per_nm2": 7.6, "shortest_and_mean_A": [2.59, 3.1]}, {"pair": "Zr–Al", "per_nm2": 6.3, "shortest_and_mean_A": [2.79, 3.04]}, {"pair": "Hf–Al", "per_nm2": 6.3, "shortest_and_mean_A": [2.81, 3.18]}], "the_film_is_reconstructed_here": "Its atoms under the outermost cations lie up to 0.7 Å from the bulk's sites.", "Bader_charge_of_the_electrode's_nearer_half_e_per_nm2": 0.57, "outermost_non-metals'_mean_Bader_charges_e": {"O": -1.37}, "search": "PET-MAD relaxed 192 structures, and DFT tried 4. In J/m² over the chosen one they had 0.00, 0.00, 0.08, 0.04 in r²SCAN+rVV10, roughly, and 0.00, 0.00, 0.03, 0.04 on PET-MAD."}}, "r²SCAN+rVV10_structure": {"formula": "O72Hf18Zr18Al30Ru30", "cell_A": [[5.245, 0.0, 0.0], [0.005, 15.105, 0.0], [-2.173, 1.682, 25.884]], "only_these_atoms_are_printed": "those from 0.7 Å inside the outermost cations' planes to 3.7 Å outside", "atoms_x_y_z_A": "Al 5.09 0.47 -2.91; Al 1.72 2.70 -2.90; Al 3.69 12.94 -2.72; Ru 4.14 10.42 -2.72; Ru 0.66 5.28 -2.70; Ru 1.05 12.86 -2.70; Ru 2.52 7.96 -2.69; Al 5.21 7.69 -2.68; Al 1.49 10.41 -2.66; Ru 2.55 0.24 -2.66; Ru 4.32 2.91 -2.64; Al 3.25 5.40 -2.63; O 0.81 14.78 -1.58; O 4.20 8.56 -1.40; O 0.91 3.46 -1.39; O 3.43 4.20 -1.19; O 1.55 9.26 -1.19; O 3.56 14.03 -1.18; Hf 5.15 4.97 -0.07; Zr 2.51 2.64 -0.04; Hf 5.13 9.96 -0.01; Zr 2.46 12.62 0.00; Zr 2.50 7.69 0.01; Hf 5.01 15.03 0.12; O 3.39 10.98 0.65; O 0.81 6.65 0.69; Hf 0.02 2.33 12.30; Hf 0.19 12.64 12.41; Zr 2.79 10.15 12.50; Zr 2.59 14.99 12.52; Hf 0.10 7.69 12.55; O 4.78 10.69 12.59; O 2.12 12.05 12.67; Zr 2.64 5.05 12.74; O 4.63 5.79 13.21; O 1.88 1.76 13.22; O 1.92 6.95 13.24; O 0.61 14.49 13.41; Ru 0.33 9.59 14.68; Ru 3.96 14.59 14.71; Al 2.97 1.90 14.77; Al 4.89 4.59 14.80; Ru 2.13 11.92 14.82; Ru 3.83 7.00 14.85; Ru 0.29 2.17 14.87; Al 1.29 7.14 15.04; Al 1.36 14.37 15.07; Ru 2.25 4.43 15.12; Al 4.71 12.04 15.19; Al 2.98 9.52 15.21"}}, "notes_on_the_results": {"doubts": ["The film is too thin to have a bulk-like middle, so no barrier or field is given, and its polarisation is rough."]}, "run_times": ["r²SCAN+rVV10 relaxation of the film's bulk crystal in VASP (12 atoms): 974 s on 32 vCPUs (AMD EPYC).", "r²SCAN+rVV10, PBEsol, LDA, RPBE, TASK band edges of the film's bulk crystal in VASP (12 atoms): 110 s on 32 vCPUs (AMD EPYC).", "HSE06 band edges of the film's bulk crystal in VASP (12 atoms): 2,856 s on 32 vCPUs (AMD EPYC).", "r²SCAN+rVV10 Berry phases and PBEsol optical permittivity of the film's bulk crystal in VASP (12 atoms): 1,084 s on 32 vCPUs (AMD EPYC).", "r²SCAN+rVV10 relaxation of an electrode's bulk crystal in VASP (2 atoms): 301 s on 16 vCPUs (AMD EPYC).", "search for an interface's structure with the learned potential PET-MAD, 2 runs (132 atoms): 756 to 844 s each on 32 vCPUs (AMD EPYC).", "first relaxation of a capacitor with the learned potential PET-MAD, 7 runs (168 atoms): 19 to 46 s each on 8 vCPUs (AMD EPYC, Intel Xeon).", "r²SCAN+rVV10 relaxation of a capacitor in VASP, with steps from PET-MAD, 8 runs (168 atoms): 1,760 to 3,026 s each on 32 vCPUs (AMD EPYC, Intel Xeon).", "r²SCAN+rVV10 single point of a capacitor in VASP, with Bader charges by critic2 (168 atoms): 675 s on 32 vCPUs (AMD EPYC).", "PBEsol, LDA, RPBE single points of a capacitor in VASP (168 atoms): 661 s on 32 vCPUs (Intel Xeon).", "PBEsol single point of a capacitor in VASP (168 atoms): 1,121 s on 32 vCPUs (AMD EPYC).", "r²SCAN+rVV10 single point of a capacitor with spin in VASP (168 atoms): 2,115 s on 32 vCPUs (AMD EPYC).", "TASK single point of a capacitor in VASP (168 atoms): 691 s on 32 vCPUs (AMD EPYC).", "r²SCAN+rVV10 band edges and Berry phase of a crystal that repeats the film's middle in VASP (12 atoms): 112 s on 32 vCPUs (AMD EPYC)."]}